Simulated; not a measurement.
{"fragment": "NH3", "formula": "H3N", "covered_by": "O*, 10 in the cell, or 9.9 a nm²", "face": "Rh(111)", "about": "Part of a network of reactions for the thermal atomic layer deposition of Rh on itself. The slab was cut from the crystal at rev-vdW-DF2's lattice (a = 3.811 Å), and is 6.6 Å thick, with its lowest 50% of atoms held. In rev-vdW-DF2's tests of this slab with Cl, CO and an adatom, a finer k-mesh than the energies' moved an energy of adsorption by up to 0.01 eV (0.6%), a wider cell (where the site was the same) by 0.04 eV (2.1%), and more held layers by 0.06 eV (3.0%), where the percentages are of those energies' mean size. The clean slab has no moment in rev-vdW-DF2, but r²SCAN+rVV10 has a magnetic state that is 3 meV an atom lower, which isn't used.", "method": "Plane-wave PAW DFT in our DFT code. rev-vdW-DF2 made the structures and vibrations, from starts that learned potentials proposed, and r²SCAN+rVV10, optB88-vdW and RPBE are single points on those structures. optB88-vdW is close kin to rev-vdW-DF2, so their agreement shows little. RPBE has no dispersion, so it binds large fragments too weakly, to the slab and to each other. A star marks what is adsorbed. Energies are electronic, with no zero-point energy unless they say so. PET-MAD ran with D3 dispersion. The slab is Rh64, with its lowest 32 atoms held, in a cell of 1.01 nm² by 22.5 Å, with a dipole correction. Its k-mesh is 2×2 shifted for structures and 3×3 shifted for energies, which are extrapolated from a Gaussian smearing of 0.2 eV. Each energy had a search for lower electronic states. rev-vdW-DF2's also tested for a magnet, and the other methods have spin only where it found one. In a bond or a structure the slab's atoms are marked (s) and the layer's (l), and z is from the slab's highest atom under the layer alone. Atoms count as bonded within 1.22 times the sum of their covalent radii plus 0.1 Å, and hollows of different stacking aren't told apart. Wavenumbers are with the slab held still, so by the reduced mass the stretch of a bond to one of its atoms is too low, by up to about half where that atom is much the lighter. The layer is held still too, so the stretch of a heavy atom's bond to one of its light atoms can be several times too low. The layer's copies are spectators, and whatever the equation names is added to them. Every structure has that same count, which stay whole on the slab but are arranged anew, and its energy is taken against the layer alone, as its own search arranged it, which needn't be the lowest way. What is added can squeeze the spectators into the rest of a small cell, which can cost more than on a wide face at this coverage. Only a metal atom that is added, bare or in a complex, may bond to spectators, and not if one of its ligands is their like. Any other bond to one counts as another species, and so as another step. Whether such a layer would form, or last at a process's temperature, isn't tested here.", "the_layer_alone_in_rev-vdW-DF2": {"copies_by_their_bonds": {"O to 3 Rh": 10}}, "known_errors": ["Against 9 binding energies of H, O and small molecules on Ru, Rh and Ir, derived from measurements, the mean absolute error was 0.33 eV (29% of the mean size) in rev-vdW-DF2, 0.49 (43%) in r²SCAN+rVV10, 0.33 (29%) in optB88-vdW and 0.29 (25%) in RPBE. In rev-vdW-DF2, all of them were too strong. RPBE's error is mostly that of NH₃ and two alkanes, which it binds too weakly or not at all. In rev-vdW-DF2, 7 differences between them of over 0.2 eV (0.61 on average) were 25% off, and 100% had the right sign. So rev-vdW-DF2 missed our pass mark (0.2 eV and 25%, with differences under 50% off and 85% right in sign). Trends between faces are barely tested. No measured case had a halogen, a precursor or a large ligand, or was on Mo or a compound.", "That check is of clean faces. Among spectators only two values were checked, water's binding among O on Ru and CO's barrier to burning among O on Rh (with 0.44 of a layer, against the measured 0.5), and the mean absolute error was 0.18 eV (20% of the mean size) in rev-vdW-DF2, 0.33 (37%) in r²SCAN+rVV10, 0.18 (21%) in optB88-vdW and 0.27 (30%) in RPBE. These are too few for a pass.", "A lower arrangement may exist. A fragment that is no step's reactant has seldom had such a start.", "Of 161 random states and tops on covered faces, a search twice as long from another seed found one lower by over 0.1 eV for 29 (18%), by 1.12 eV at most, and only a higher one for 25. It found one for 1 of the 2 that had none.", "In 14 random cases with no spin in the narrower cells, VASP's r²SCAN+rVV10 gave the saddles' heights over their two ends within 0.008 eV of this program's on average (1.0% of their mean size), and 0.04 eV at worst."], "search": "The learned potential PET-MAD relaxed 56 starts, and then 32 changes to the lowest. Another learned potential relaxed the lowest again. DFT relaxed 4 of the proposed structures.", "reaction": "NH3(g) → NH3*", "its_energy_eV": {"covered": {"rev-vdW-DF2": -1.2, "r²SCAN+rVV10": -1.38, "optB88-vdW": -1.21, "RPBE": -0.54, "range": "0.84 eV, 78% of their mean size (0.18 eV without RPBE)", "signs": "agree"}, "clean": {"rev-vdW-DF2": -1.14, "r²SCAN+rVV10": -1.26, "optB88-vdW": -1.13, "RPBE": -0.59}}, "rise_from_the_clean_face_eV": {"rev-vdW-DF2": -0.07, "r²SCAN+rVV10": -0.13, "optB88-vdW": -0.08, "RPBE": 0.05, "range": "0.18 eV, of values near zero (0.06 eV without RPBE)", "signs": "differ, but only by RPBE's"}, "in_rev-vdW-DF2": {"bonded": "N to 1 Rh", "bonded_on_the_clean_face": "N to 1 Rh", "bonds_to_the_slab_Å": {"N1–Rh(s)": [2.14]}, "own_bonds_Å": {"N1–H2": 1.03, "N1–H3": 1.03, "N1–H4": 1.03}, "bader_charge_e": 0.26, "bader_charges_e": {"N1": -0.98, "H2": 0.42, "H3": 0.42, "H4": 0.41}, "work_function_eV": {"the_layer_alone": 6.58, "with_it": 5.65}, "wavenumbers_cm-1": "145 153 196 371 700 703 1201 1584 1586 3288 3394 3410", "to_the_nearest_spectators_Å": ["H3–O(l) 2.26", "H2–O(l) 2.36", "H4–O(l) 2.48"], "structure_Å": "N1 0.00 0.00 1.99; H2 -0.87 0.44 2.32; H3 0.02 -0.98 2.31; H4 0.80 0.50 2.38; Rh(s) 0.07 0.05 -0.14; O(l) 0.11 -2.90 1.13; O(l) -2.63 1.46 1.14; O(l) 2.69 1.51 1.12"}, "run_times": ["a search for a fragment's layers with the learned potential PET-MAD (84 atoms): 712 s on 16 vCPUs (AMD EPYC).", "anneals by molecular dynamics, and relaxations with a learned potential, and not DFT (74 atoms): 93 s on one shared H100.", "relaxations with a learned potential, and not DFT, 2 runs (74 to 78 atoms): 1 to 2 s each on one shared H100.", "rev-vdW-DF2 relaxation of a slab in our DFT code, 9 runs (74 to 78 atoms): 32 to 189 s each on 16 vCPUs (AMD EPYC, Intel Xeon).", "rev-vdW-DF2 single point on a slab in our DFT code, with a search for lower electronic states, 3 runs (74 to 78 atoms): 22 to 258 s each on 16 vCPUs (AMD EPYC).", "a search for a fragment's poses with the learned potential PET-MAD (68 atoms): 59 s on 16 vCPUs (AMD EPYC).", "a search for a fragment's poses among spectators with the learned potential PET-MAD (78 atoms): 204 s on 16 vCPUs (Intel Xeon).", "r²SCAN+rVV10 single point on a slab in our DFT code, with a search for lower electronic states, 2 runs (74 to 78 atoms): 106 to 205 s each on 16 vCPUs (AMD EPYC).", "optB88-vdW single point on a slab in our DFT code, with a search for lower electronic states, 2 runs (74 to 78 atoms): 52 to 101 s each on 16 vCPUs (AMD EPYC, Intel Xeon).", "RPBE single point on a slab in our DFT code, with a search for lower electronic states, 2 runs (74 to 78 atoms): 33 to 55 s each on 16 vCPUs (AMD EPYC, Intel Xeon).", "rev-vdW-DF2 force constants of an adsorbate by finite differences in our DFT code (78 atoms): 317 s on 16 vCPUs (AMD EPYC)."]}